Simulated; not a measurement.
{"material": "amorphous Si₉₂La₈ oxide", "family": "silicate glasses and oxynitrides", "design": {"base": "Si", "second": "La", "second_percent": 8, "third": null, "third_percent": 0, "fourth": null, "fourth_percent": 0, "nitrogen": 0}, "nominal_atomic_percent": {"La": 2.7, "O": 66.22, "Si": 31.08}, "method": "One cell of this glass, which learned potentials quenched from the melt and DFT then relaxed. One cell's values scatter about the glass's. Springs kept the hot anions from pairing. So fast a quench leaves more disorder than a real glass has, and the composition may really crystallise or unmix. VASP then calculated the cells in r²SCAN+rVV10 at one k-point, without spin. A cell counts as relaxed if no force is over 0.15 eV/Å. A learned potential proposes how the ions follow a strain or a field, and directions in which it slides are pinned. That can leave one cell's modulus a fifth too high. The moduli are Voigt's averages, an upper bound. Neighbours are counted within 1.32 times the cation's usual distance to its three nearest anions, and their means are over the cations. The mean bond length averages each kind of bond's median. The formation energy is from the elements' crystals and molecules, whose runs had their own cutoff and k-meshes, with no correction. The electrons' responses are plain r²SCAN's. The spectrum is of independent electrons on a finer mesh, with the empty bands raised by HSE06's shift. Tauc's line is fitted where α is 30,000 to 200,000 per cm, and no gap is given where it ends well below the cells' lowest transitions. The index is at 633 nm, from ε∞ in a finite field, with that spectrum's dispersion.", "check_against_measurements": {"summary": "Against measurements on dense films and bulk glasses of oxides and oxynitrides, this method's mean error, and its root-mean-square error in a change, were: density 1% low and 5% (45 cases); Young's modulus 18% low and 21% (29 cases); index 1% high and 3% (34 cases); dielectric constant κ 3% low and 37% (76 cases); Tauc gap 13% low and 23% (31 cases, and 1 with no value). Over amorphous materials of all sorts, they were 1% high and 2% for 50 bond lengths, and 1% high and 13% for 53 coordination numbers. No formation energy or thermal conductivity was compared.", "properties": {"density": {"bar": "met", "least_change_taken_as_resolved": "12%"}, "Young's modulus": {"bar": "missed, with an error in a change of 21% (23% among films), against a bar of 11% and 64% for predicting no change", "least_change_taken_as_resolved": "26%"}, "refractive index": {"bar": "missed, with an error in a change of 4.1% among films, against a bar of 3.5% and 19% for predicting no change", "least_change_taken_as_resolved": "7%"}, "dielectric constant κ": {"bar": "missed, with an error in a change of 37% (45% among films), against a bar of 15% and 90% for predicting no change", "least_change_taken_as_resolved": "57%"}, "Tauc gap": {"bar": "missed, with an error in a change of 23%, against a bar of 9% and 39% for predicting no change", "least_change_taken_as_resolved": "26%"}, "mean bond length": {"bar": "missed, with an error in a change of 2.7% among films, against a bar of 2% and 22% for predicting no change", "least_change_taken_as_resolved": "4%"}, "mean coordination number": {"bar": "missed, with an error in a change of 13% (15% among films), against a bar of 10% and 69% for predicting no change", "least_change_taken_as_resolved": "17%"}}}, "atoms_in_the_cell": {"La": 4, "O": 66, "Si": 30}, "density_g_per_cm3": 2.879, "youngs_modulus_gpa": 73.629, "mean_coordination": 4.294, "mean_bond_length_angstrom": 1.785, "formation_energy_ev_per_atom": -3.057, "static_dielectric_constant": 5.723, "refractive_index": 1.565, "tauc_gap_ev": 6.582, "bulk_modulus_gpa": 44.709, "shear_modulus_gpa": 30.04, "electronic_dielectric_constant": 2.42, "hse06_gap_between_levels_at_gamma_ev": 6.069, "failures": [], "structure_from_the_learned_potential": {"cubic_cell_side_angstrom": 11.24, "positions_angstrom": {"La": [[0.689, 10.433, 9.15], [7.19, 4.96, 7.82], [6.132, 7.881, 11.08], [7.51, 5.182, 2.707]], "O": [[8.585, 9.271, 1.126], [4.757, 7.439, 8.771], [2.426, 10.566, 6.645], [5.326, 1.029, 1.745], [4.731, 5.877, 6.582], [2.741, 0.847, 1.901], [4.413, 1.046, 6.409], [6.585, 9.826, 9.78], [1.829, 1.746, 6.068], [8.622, 0.415, 9.466], [0.241, 4.989, 2.493], [1.803, 8.224, 5.807], [4.253, 5.235, 4.006], [8.966, 11.207, 5.661], [9.911, 2.288, 10.709], [0.874, 9.085, 10.865], [0.994, 1.127, 11.086], [4.866, 3.127, 9.12], [4.191, 1.823, 3.937], [10.685, 2.67, 5.596], [0.213, 5.184, 8.541], [0.528, 7.263, 3.78], [9.508, 8.072, 10.324], [4.366, 8.539, 6.464], [6.348, 2.768, 0.114], [9.365, 6.133, 3.508], [3.264, 7.976, 10.758], [0.114, 0.39, 4.525], [6.807, 7.241, 7.289], [2.545, 9.102, 1.826], [7.052, 0.08, 7.451], [6.768, 5.273, 4.998], [5.149, 9.112, 1.4], [2.162, 3.527, 1.515], [7.791, 0.644, 1.322], [9.29, 6.673, 8.162], [6.301, 5.172, 9.97], [1.251, 2.809, 3.818], [2.508, 6.25, 8.706], [4.13, 10.49, 3.427], [9.298, 10.568, 3.219], [10.226, 2.028, 8.133], [4.184, 4.437, 0.052], [4.051, 7.802, 3.482], [10.615, 9.179, 5.179], [8.215, 2.341, 6.45], [8.034, 6.778, 0.81], [9.566, 4.486, 6.965], [2.859, 1.185, 8.423], [5.148, 3.427, 5.779], [10.971, 2.497, 1.801], [2.98, 6.0, 1.82], [2.569, 8.822, 8.346], [8.035, 3.134, 9.013], [7.162, 2.909, 2.573], [8.612, 9.363, 8.193], [10.253, 0.055, 0.913], [3.413, 1.928, 10.787], [6.532, 1.116, 5.054], [11.055, 6.62, 6.212], [10.565, 7.326, 1.457], [5.584, 6.287, 1.921], [2.259, 3.599, 8.939], [1.643, 5.226, 10.891], [11.049, 8.661, 8.246], [2.864, 10.615, 10.898]], "Si": [[7.608, 10.511, 8.787], [5.521, 3.875, 10.494], [10.757, 6.423, 2.82], [2.905, 0.853, 6.83], [0.327, 7.848, 5.257], [4.249, 6.336, 2.795], [2.541, 0.836, 0.314], [9.059, 1.988, 9.362], [9.587, 8.206, 8.723], [4.041, 9.121, 2.537], [2.785, 4.812, 0.753], [0.829, 3.508, 2.433], [6.694, 1.875, 1.471], [3.384, 2.492, 9.278], [1.627, 5.039, 9.289], [4.132, 0.73, 2.754], [8.902, 10.764, 1.657], [5.129, 1.903, 5.243], [0.662, 1.854, 4.956], [5.253, 7.341, 7.178], [10.447, 5.79, 7.432], [9.702, 2.854, 6.828], [2.842, 9.002, 6.716], [5.23, 4.993, 5.271], [9.24, 7.818, 0.663], [10.798, 1.522, 0.552], [10.068, 10.613, 4.63], [7.683, 0.814, 6.16], [2.33, 9.144, 0.249], [3.214, 7.587, 9.195]]}}, "structure_relaxed_by_dft": {"cubic_cell_side_angstrom": 11.228, "positions_angstrom": {"La": [[0.683, 10.444, 9.143], [7.173, 4.937, 7.776], [6.133, 7.875, 11.089], [7.516, 5.181, 2.736]], "O": [[8.588, 9.269, 1.115], [4.761, 7.442, 8.783], [2.426, 10.55, 6.636], [5.313, 1.022, 1.74], [4.725, 5.864, 6.604], [2.726, 0.845, 1.899], [4.417, 1.031, 6.393], [6.567, 9.818, 9.766], [1.828, 1.741, 6.074], [8.607, 0.415, 9.46], [0.276, 4.987, 2.473], [1.806, 8.21, 5.806], [4.204, 5.228, 4.025], [8.978, 11.202, 5.666], [9.898, 2.295, 10.694], [0.839, 9.099, 10.867], [1.003, 1.146, 11.058], [4.883, 3.126, 9.1], [4.184, 1.84, 3.926], [10.674, 2.659, 5.579], [0.215, 5.176, 8.52], [0.565, 7.253, 3.763], [9.475, 8.042, 10.305], [4.368, 8.526, 6.468], [6.338, 2.779, 0.118], [9.395, 6.123, 3.522], [3.221, 7.952, 10.764], [0.131, 0.379, 4.519], [6.811, 7.235, 7.283], [2.506, 9.096, 1.845], [7.043, 0.086, 7.438], [6.732, 5.272, 5.0], [5.107, 9.098, 1.405], [2.193, 3.513, 1.513], [7.781, 0.653, 1.311], [9.284, 6.671, 8.138], [6.308, 5.188, 9.95], [1.27, 2.804, 3.817], [2.526, 6.229, 8.7], [4.112, 10.486, 3.436], [9.285, 10.573, 3.212], [10.206, 2.025, 8.117], [4.178, 4.451, 0.023], [4.028, 7.794, 3.496], [10.602, 9.159, 5.151], [8.199, 2.346, 6.425], [8.029, 6.774, 0.838], [9.554, 4.482, 6.944], [2.872, 1.175, 8.419], [5.136, 3.419, 5.788], [10.978, 2.497, 1.796], [2.974, 6.003, 1.811], [2.561, 8.804, 8.345], [8.009, 3.125, 8.999], [7.132, 2.905, 2.59], [8.595, 9.356, 8.182], [10.25, 0.065, 0.907], [3.431, 1.922, 10.777], [6.53, 1.108, 5.026], [11.049, 6.609, 6.191], [10.569, 7.316, 1.448], [5.576, 6.264, 1.954], [2.264, 3.584, 8.926], [1.626, 5.209, 10.878], [11.038, 8.663, 8.237], [2.857, 10.593, 10.897]], "Si": [[7.592, 10.504, 8.775], [5.526, 3.887, 10.472], [10.777, 6.414, 2.81], [2.911, 0.845, 6.827], [0.336, 7.836, 5.239], [4.227, 6.327, 2.809], [2.547, 0.835, 0.307], [9.042, 1.988, 9.35], [9.574, 8.2, 8.707], [4.006, 9.114, 2.551], [2.784, 4.811, 0.743], [0.858, 3.502, 2.428], [6.677, 1.877, 1.471], [3.4, 2.484, 9.268], [1.627, 5.024, 9.273], [4.117, 0.735, 2.753], [8.897, 10.765, 1.649], [5.127, 1.898, 5.23], [0.673, 1.847, 4.95], [5.254, 7.336, 7.189], [10.438, 5.785, 7.412], [9.689, 2.85, 6.807], [2.84, 8.989, 6.717], [5.193, 4.984, 5.28], [9.24, 7.811, 0.664], [10.797, 1.529, 0.54], [10.064, 10.602, 4.618], [7.676, 0.81, 6.141], [2.298, 9.13, 0.265], [3.211, 7.575, 9.198]]}}, "run_times": ["melt and quench on the learned potential PET-MAD-S 1.6 (with VASP's single points, to correct its pressure), 4 runs (98 to 100 atoms): 4,384 to 7,411 s each on 4 vCPUs (AMD EPYC, Intel Xeon).", "r²SCAN+rVV10 relaxation in VASP, 6 runs (98 to 101 atoms): 247 to 999 s each on 16 vCPUs (AMD EPYC, Intel Xeon).", "r²SCAN response to a field in VASP, 4 runs (98 to 101 atoms): 1,118 to 1,683 s each on 16 vCPUs (AMD EPYC, Intel Xeon).", "r²SCAN response to a field in VASP (again, by damped steps, as the Born charges had missed their sum rule), 2 runs (98 to 100 atoms): 1,205 to 2,065 s each on 16 vCPUs (AMD EPYC).", "r²SCAN+rVV10 force constants in VASP, 4 runs (98 to 101 atoms): 522 to 1,329 s each on 16 vCPUs (AMD EPYC, Intel Xeon).", "r²SCAN+rVV10 elastic constants in VASP, 6 runs (98 to 101 atoms): 887 to 1,448 s each on 16 vCPUs (AMD EPYC, Intel Xeon).", "HSE06 levels in VASP, 4 runs (98 to 101 atoms): 128 to 227 s each on 16 vCPUs (AMD EPYC, Intel Xeon).", "r²SCAN optical spectrum in VASP, 4 runs (98 to 101 atoms): 382 to 716 s each on 16 vCPUs (Intel Xeon).", "melt and quench on the learned potential PET-MAD-S 1.6, 2 runs (101 atoms): 4,483 to 4,592 s each on 4 vCPUs (AMD EPYC)."]}